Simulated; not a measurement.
{"formula": "Y3Tl5", "space_group": "Cmcm", "property": "relaxed structure and formation energy", "method": {"name": "r²SCAN", "program": "our DFT code", "known_error": "On alloys and other crystals with few anions or none in our tests, it missed measured formation enthalpies by 0.05 eV per atom and volumes by 1.5% on average. Its competing phases and elements may have used one too. Put on one zero, their energies agreed within 0.13 meV per atom in nine of ten, but about one magnetic run in fifty ended in another state."}, "notes": ["A learned potential took the relaxation's first steps, and DFT finished it. No distortion of lower symmetry was looked for, except any that an order of spins or orbitals brings, so the crystal may be unstable against one.", "The values with spin–orbit coupling rest on a further run, with no atom moved. All the others leave it out. In our tests on six compounds, our DFT code and VASP differed by 0.01 eV per atom on average in the coupling's effect on the formation energy.", "The hull is built from a list of measured and predicted phases of these elements, in the same method. Most of those were relaxed by a learned potential and then loosely by DFT, which in a few left the potential's cell as it was.", "In our tests the cohesive energies of 22 transition metals missed by 0.4 eV per atom on average, and a compound carries its elements' errors in proportion.", "Without spin–orbit coupling, which lowers free atoms of Tl, Pb, Bi and Po, the cohesive energy is too high.", "The states at the Fermi level are averaged over about 0.1 eV.", "A label such as Y1 counts that element's sites, in the structure's order.", "The formation energy is relative to hcp Y (ferromagnetic in r²SCAN, unlike the real metal; the moments lower it by about 40 meV per atom) and hcp Tl.", "Our list of phases has no other structure of this formula, so none was compared."], "structure": {"cell": {"a": 10.023, "b": 8.119, "c": 10.487}, "sites": [["Y", "4c", 0, 0.119, 0.25], ["Y", "8e", 0.2953, 0, 0], ["Tl", "4c", 0, 0.5056, 0.25], ["Tl", "8f", 0, 0.1955, 0.539], ["Tl", "8g", 0.2199, 0.7932, 0.25]], "relaxed_in": "r²SCAN", "before_relaxation": {"source": "a calculated one from the Materials Project", "space_group": "Cmcm", "cell": {"a": 9.994, "b": 8.133, "c": 10.507}, "sites": [["Y", "4c", 0, 0.1173, 0.25], ["Y", "8e", 0.2957, 0, 0], ["Tl", "4c", 0, 0.5062, 0.25], ["Tl", "8f", 0, 0.195, 0.5387], ["Tl", "8g", 0.2203, 0.7935, 0.25]]}}, "values": {"formation_energy_eV_per_atom": -0.416, "energy_above_hull_meV_per_atom": 0, "cohesive_energy_eV_per_atom": 3.26, "band_gap_eV": 0.0, "states_at_fermi_level_per_eV_per_atom": 0.49, "unenhanced_sommerfeld_coefficient_mJ_per_K2_per_mol_of_atoms": 1.16, "density_g_per_cm3": 10.03, "volume_Å3_per_atom": 26.67, "magnetic_order": "none", "formation_energy_with_spin_orbit_eV_per_atom": -0.474, "band_gap_with_spin_orbit_eV": 0.0, "states_at_fermi_level_with_spin_orbit_per_eV_per_atom": 0.52, "dimensions_of_bonding": 3, "is_polar": false, "nearest_neighbours_Å": {"Y–Tl": 3.09, "Tl–Tl": 3.12}, "neighbours": {"Y1": "9 Tl at 3.09 to 3.44 Å", "Y2": "10 Tl at 3.20 to 3.54 Å", "Tl1": "5 Y (1 at 3.14 and 4 at 3.33 Å) and 6 Tl (2 at 3.21, 2 at 3.28 and 2 at 3.29 Å)", "Tl2": "6 Y (1 at 3.09, 2 at 3.24 and 3 at 3.38 Å) and 4 Tl (2 at 3.12 and 2 at 3.28 Å)", "Tl3": "4 Tl (2 at 3.12, 1 at 3.21 and 1 at 3.29 Å) and 6 Y at 3.14 to 3.54 Å"}, "lowest_mixture_of_other_formulas": [{"formula": "YTl2", "space_group": "Cmmm", "share_of_atoms": 0.75, "formation_energy_eV_per_atom": -0.372, "structure_is_from": "OQMD"}, {"formula": "YTl", "space_group": "Cmcm", "share_of_atoms": 0.25, "formation_energy_eV_per_atom": -0.491, "structure_is_by_analogy": true}], "energy_above_that_mixture_meV_per_atom": -14}, "notes_on_the_results": {"notes": ["The YTl in the mixture lies 30 meV per atom below a measured form, which is in space group Pm-3m (COD 1527195).", "The relaxed crystal is itself among the listed phases, one from the Materials Project, and the Materials Project or the COD lists a sample in its space group.", "No lower state came from starting with parallel or opposed spins."]}, "run_times": {"relaxation_and_ground_state": ["Our DFT code, r²SCAN single point, 2 runs (16 atoms): 14 s (96 k-points, light settings) and 28 s (32 k-points, spin-polarised) on 4 vCPUs (AMD EPYC).", "Our DFT code, r²SCAN single point, 9 runs: from 12 s (16 atoms, 216 k-points) to 26 s (16 atoms, 96 k-points, spin-polarised, light settings) on 16 vCPUs (AMD EPYC), summing to 2.5 min.", "Our DFT code, r²SCAN relaxation (16 atoms, 96 k-points, 6 steps): 19 s on 16 vCPUs (AMD EPYC).", "Our DFT code, r²SCAN single point with band energies (16 atoms, 108 k-points, bands at 109 k-points): 19 s on 16 vCPUs (AMD EPYC).", "Our DFT code, r²SCAN single point with density of states (16 atoms, 63 k-points, 504-point k-mesh for the density of states): 17 s on 16 vCPUs (AMD EPYC).", "Our DFT code, r²SCAN+SOC single point with density of states (16 atoms, 63 k-points, 504-point k-mesh for the density of states): 67 s on 16 vCPUs (AMD EPYC).", "Together these used 75 vCPU-minutes."]}}